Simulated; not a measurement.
{"formula": "Mg2ZnP2", "space_group": "P3m1", "property": "band gap", "method": {"name": "HSE06, without phonons or spin–orbit coupling, but for the values that name the coupling", "program": "dft", "known_error": "In our tests on 150 semiconductors to which it gave 1 to 4 eV, HSE06 missed the measured gap by 0.3 eV on average, and was up to about 1 eV too narrow in ionic ones."}, "notes": ["HSE06's band edges were sought on its k-mesh, at points where the ground state's bands lie at or near their edges, and where its own levels pointed to a narrower gap. So a place that symmetry doesn't fix is usually taken from those bands, and is only rough.", "Coordinates of k are in the reciprocal axes of the conventional cell."], "structure": {"cell": {"a": 4.015, "c": 6.551}, "sites": [["Mg", "1a", 0, 0, 0], ["Mg", "1b", "1/3", "2/3", 0.3596], ["Zn", "1c", "2/3", "1/3", 0.7272], ["P", "1a", 0, 0, 0.6099], ["P", "1c", "2/3", "1/3", 0.1335]], "relaxed_in": "r²SCAN", "starting_structure": "a calculated one from the Materials Project"}, "values": {"band_gap_eV": 1.65, "gap_type": "indirect", "valence_top_at": "Γ", "conduction_bottom_at": "near k = (0.43, 0, 0.35)", "least_direct_gap_eV": 2.21, "least_direct_gap_at": "Γ", "band_gap_with_spin_orbit_eV": 1.64}, "ground_state": {"method": "r²SCAN", "program": "dft", "energy_above_hull_meV_per_atom": 15, "band_gap_eV": 1.37, "magnetic_order": "none"}, "notes_on_the_results": {"notes": ["The gap with spin–orbit coupling is HSE06's, less the 0.01 eV that the coupling takes from the gap in r²SCAN on this structure."]}, "run_times": {"this_property": ["HSE06 single point with band energies (5 atoms, 196 k-points, bands at 4 k-points): 12 s on 16 vCPUs (AMD EPYC).", "r²SCAN+SOC single point with band energies (5 atoms, 144 k-points, with a search for the band edges over many further k-points): 8 s on 16 vCPUs (AMD EPYC).", "Together these used 5.3 vCPU-minutes.", "Of these, the runs added for a study of the band edges with spin–orbit coupling (methods run: r²SCAN+SOC) used 2.1 vCPU-minutes.", "A calculation may also rest on runs that weren't added for it."]}}